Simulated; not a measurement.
{"formula": "ZnGa2VO6", "space_group": "C2/c", "property": "magnetic ground state among collinear orders", "method": {"name": "r²SCAN+U (U = 1 eV on V)", "program": "dft", "known_error": "On oxides and halides with a U in our tests, it told rightly whether a magnet has a net moment or is an antiferromagnet in 158 of 184, missed measured ordered moments by 0.3 μB on average, and gave an order to 10 of 11 that really have none. Its competing phases and elements may have used any of our builds. Put on one zero, their energies agreed within 0.13 meV per atom in nine of ten, but about one magnetic run in fifty ended in another state."}, "notes": ["The moments are spins alone, and a site's is that within a sphere whose radius is about 0.4 of its atom's shortest bond.", "A U can give moments to a compound with one d electron that really has none, as it does the metal SrVO₃, and VO₂, whose ions really pair."], "caution": "Some of these results are doubtful; see the notes after them.", "values": {"magnetic_order": "ferromagnetic", "kind_of_order_is_decided_in_this_method": true, "net_moment_μB_per_formula_unit": 1.0, "magnetisation_T": 0.1, "site_moments_μB": {"V": 0.75}, "list_of_orders": [{"order": "parallel spins", "energy_meV_per_magnetic_atom": 0}, {"order": "spins opposed in none of the V–V pairs at 3.29 Å and half at 5.54 Å", "energy_meV_per_magnetic_atom": 0.8}, {"order": "spins opposed in none of the V–V pairs at 3.29 Å and all at 5.54 Å", "energy_meV_per_magnetic_atom": 1.3}, {"order": "spins opposed in 1/4 of the V–V pairs at 3.29 Å and 1/4 at 5.54 Å", "energy_meV_per_magnetic_atom": 1.5}, {"order": "spins opposed in all of the V–V pairs at 3.29 Å and half at 5.54 Å", "energy_meV_per_magnetic_atom": 4.3}]}, "structure": {"cell": {"a": 10.35, "b": 8.147, "c": 5.802, "beta": 111.09}, "sites": [["Zn", "4e", 0, 0.2039, 0.25], ["Ga", "8f", 0.2201, 0.089, 0.7616], ["V", "4e", 0, 0.5957, 0.25], ["O", "8f", 0.0889, 0.3925, 0.1352], ["O", "8f", 0.1434, 0.0452, 0.4294], ["O", "8f", 0.1455, 0.2975, 0.7471]], "relaxed_in": "r²SCAN+U (U = 1 eV on V)", "starting_structure": "a calculated one from the Alexandria database"}, "ground_state": {"method": "r²SCAN+U", "program": "dft", "energy_above_hull_meV_per_atom": 88}, "notes_on_the_results": {"notes": ["By their coarse meshes of k-points, the list's energies can be several meV off.", "This is the lowest state found from 12 collinear starts. The list's distances and energies, per V, are from rougher runs with fewer k-points, on the structure relaxed from parallel spins. With the full k-points, and relaxed only where that promised a gain, the best other state lies 0.8 meV per V higher. The list leaves out further states, from +2.0 up.", "The electrons with a U may settle in several states, and this is the lowest that a search found in this cell."]}}